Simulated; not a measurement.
{"defect": "a vacancy of Ga", "place": "3.6 Å into the GaN from interface 1, the Ga face, (0001), of GaN under Al₀.₅Ga₀.₅N", "stack": "Al₀.₅Ga₀.₅N on GaN(0001)", "series": ["the Ga vacancy in a stack of Al₀.₅Ga₀.₅N on GaN(0001), by its depth at interface 1, the Ga face, (0001), of GaN under Al₀.₅Ga₀.₅N"], "model": "The clean cell has 320 atoms and is 12.7 × 11.0 Å in the plane. It repeats 13 Å of GaN and 13 Å of Al₀.₅Ga₀.₅N, with no vacuum. The cell is a coherent (0001) superlattice of 13 Å of GaN and 13 Å of Al₀.₅Ga₀.₅N, with GaN's r²SCAN lattice constant in the plane (a = 3.184 Å). The Al₀.₅Ga₀.₅N is stretched by 1.3%. An alloy is ordered, so that each site's four neighbours have their sublattice's mean composition, and its band edges differ somewhat from a random one's. The stack has no carriers to screen its interfaces' polarisation charges, so each layer has a field, and there is no electron gas. It was built from the ideal lattices, and r²SCAN relaxed its atoms and its period.", "method": "Plane-wave PAW DFT in our DFT code, with waves that fade out about a cutoff of 510 eV and end at 561, the one k-point (¼, ¼, ¼) and 0.01 eV of Gaussian smearing. The meta-GGA r²SCAN and the screened hybrid HSE06 each relaxed all the atoms, at a fixed lattice. The learned potential PET-MAD, which knows no charge, relaxed 86 starts near this site and proposed 32 forms. Rough neutral single points, and then the relaxed states' orbitals, suggested which charges could be stable with the Fermi level between about -0.2 and 3.5 eV on HSE06's scale below. No charge past ±4 was tried, nor past ±2 in a cell that differs from the clean one only by an O atom or an added H. r²SCAN relaxed the likeliest forms, and some that were built by rule, with the charge +4, +3, +2, +1, 0, −1, −2 or −3. In each charge that it held, it also relaxed any new form among the lowest two that another learned potential found from those forms and 32 or more distortions. That search had two rounds, whose starts and forms are counted together, repeats included. The second had more and other distortions, and handed up to twice as many forms to r²SCAN. HSE06 relaxed the lowest of them and further starts, with the charge +4, +3, +2, +1, 0, −1, −2 or −3. Each charge's lowest state was then solved again, in every functional, with a free spin and a search for lower electronic states. A charge counts only if it stays at the defect. Its periodic images are removed by this study's own solution of Komsa and Pasquarello's model, with a Gaussian charge and a fitted dipole between layers of calculated permittivity, lined up at the far atoms. As a check, HSE06 relaxed each state again in a cell of twice the area, without that search. A layer's band edges are calculated apart, in the same functional on a k-mesh, and lined up by the potential at its inner atoms. They are the bulk material's, and lack a thin layer's confinement, though a monolayer's are those of the lone sheet. A crystal's have r²SCAN's shift from spin–orbit coupling, which nothing else has, and a glass's lie in the tails of its bands. No energy has vibrations or temperature.", "known_errors": "Against 10 measured levels of dangling bonds at Si and SiC under SiO₂, HSE06 was 0.58 eV off on average (28% of the gap). That failed our check, as it did no better between like cases than predicting no change. On Si its +1/0 levels were on average 0.31 eV too low (28%), and its 0/−1 levels 0.13 eV too high (12%). On SiC those of a C adatom over a second-layer C, which may not be the measured centre, were 2.01 eV too high (62%). Against 46 measured levels of main-group defects in bulk crystals, placed in the middle of such stacks' channels, HSE06 gave a value for 43, and was 0.13 eV off on average (7% of the gap). That missed our marks, but beat predicting no change between like cases. Against 24 measured levels of transition metals placed likewise, HSE06 was 0.18 eV off on average (13% of the gap). That passed our check. Against 7 measured valence offsets of heterojunctions, HSE06 was 0.12 eV off on average (23% of their size). That missed our marks, but beat predicting no change between like cases. HSE06's isotropic hyperfine couplings were a median of 22% from 9 measured ones. That missed our marks, but beat predicting no change between like cases. A 4×4 k-mesh moved r²SCAN's formation energies of seven defects by up to 0.03 eV (about 1%) in a stack on Si that is 12 Å wide, and a Si vacancy's by 0.18 eV (about 5%) in one of 11 Å. The search for forms had one round unless the method says two, and it can miss a lower one, above all in a glass. After one round, a harder search put some charge over 0.1 eV lower in r²SCAN in 18 of 70 random defects, by 0.55 eV on average (19% of those formation energies) and up to 1.3. After two, a third round did so in 8 of 50 others, by 0.47 eV on average (23% of those formation energies) and up to 1.0. A state with fewer than two unpaired electrons had our DFT code's light search for lower electronic states, and its standard one lowered none of 180 such states. In 139 defects, VASP's r²SCAN levels on the same structures differed by 0.02 eV on average (0.8% of the first layer's HSE06 gap).", "notes": ["In HSE06's charge +4, +3 and +2 a neighbouring N has moved into the vacant site and left its own, which makes another defect. So a level between such a charge and another joins two different defects.", "In HSE06 these atoms have left their sites in the clean stack, by up to 3.0 Å: in charge +4, N98. The energies and levels of such a charge include that rearrangement.", "In charge +4 and +3 the atoms ended in different forms in HSE06 and r²SCAN, so part of their difference is one of structure.", "HSE06's charge +1 has opposed spins, and is a broken-symmetry state."], "conventions": "Edges, levels and orbitals count from each functional's own valence edge of GaN, where that layer comes nearest to the defect. A formation energy has the Fermi level there, and exchanges atoms with α-Ga. A solid element has its r²SCAN structure, a dense k-mesh, and no spin unless it's Cr, Mn, Fe, Co or Ni. A hybrid's energy for a metal is a doubtful zero, as the program often warned there of an unstable state, and its search lowered Co and Ni by 0.1 to 0.3 eV an atom. Atoms keep their numbers in the clean stack. The near atoms' places count from the defect's centre, with z across the layers. Each is at its periodic image nearest that, so a bond may cross the cell's edge. An IAO charge is an atom's charge in our DFT code's intrinsic atomic orbitals. A distortion includes any shift of whole layers against each other, which so small a cell can exaggerate.", "the_site_in_the_clean_stack_in_HSE06": {"atoms": [{"atom": "Ga126", "bonds_angstrom": ["N 1.943", "N 1.945", "N 1.945", "N 1.961"], "bond_angles_degrees": [109.0, 109.0, 109.0, 109.9, 109.9, 109.9], "iao_charge": 0.85}], "distances_between_its_neighbours_angstrom": [3.18, 3.18, 3.18, 3.18, 3.18, 3.18]}, "band_edges_eV": {"HSE06": {"GaN": {"valence": 0.0, "conduction": 3.21}, "Al₀.₅Ga₀.₅N": {"valence": -0.42, "conduction": 3.72}}, "HISS": {"GaN": {"valence": 0.0, "conduction": 4.06}, "Al₀.₅Ga₀.₅N": {"valence": -0.47, "conduction": 4.59}}, "TASK": {"GaN": {"valence": 0.0, "conduction": 3.11}, "Al₀.₅Ga₀.₅N": {"valence": -0.45, "conduction": 3.72}}, "r²SCAN": {"GaN": {"valence": 0.0, "conduction": 2.36}, "Al₀.₅Ga₀.₅N": {"valence": -0.41, "conduction": 2.94}}, "G₀W₀ from HSE06, in the bulk crystal, on HSE06's scale, with no like correction to the defect's levels": {"known_error": "G₀W₀'s edges aren't shown to be better than the hybrids'. It has no vertex terms or vibrations, its gap of Si is 1.41 eV, or 26% over the 1.12 measured at room temperature, and a start from r²SCAN made seven crystals' gaps 6 to 15% narrower.", "GaN": {"valence": -0.8, "conduction": 3.11}, "Al₀.₅Ga₀.₅N": {"valence": -1.29, "conduction": 3.7}}}, "lowest held charges as the Fermi level rises through the gap of GaN": {"HSE06": ["+4", "+3", "0", "−1", "−2", "−3"], "HISS": ["+4", "+3", "+1", "0", "−1", "−2", "−3"], "TASK": ["+3", "0", "−1", "−2", "−3"], "r²SCAN": ["+3", "0", "−1", "−2", "−3"]}, "charge_transition_levels": [{"charges": "+4/+3", "eV": {"HSE06": 0.17, "HISS": 0.55, "TASK": -0.4, "r²SCAN": -0.42}, "against GaN": {"in the gap": ["HSE06", "HISS"], "under the valence edge": ["TASK", "r²SCAN"]}, "in_HSE06": {"both_charges_can_be_the_lowest": true, "mass_weighted_distortion_angstrom_root_u": 2.0, "from the edges of GaN, eV": {"over_valence": 0.17, "under_conduction": 3.04}, "from the edges of Al₀.₅Ga₀.₅N, eV": {"over_valence": 0.6, "under_conduction": 3.55}, "at the fixed atoms of charge +4": {"vertical_level_eV": 1.23, "relaxation_energy_eV": 1.06}, "eV in a cell of twice the area": 0.14}}, {"charges": "+3/+2", "eV": {"HSE06": 0.92, "HISS": 1.4, "TASK": 0.45, "r²SCAN": 0.35}, "against GaN": {"in the gap": ["HSE06", "HISS", "TASK", "r²SCAN"]}, "in_HSE06": {"both_charges_can_be_the_lowest": false, "mass_weighted_distortion_angstrom_root_u": 8.0, "from the edges of GaN, eV": {"over_valence": 0.92, "under_conduction": 2.29}, "from the edges of Al₀.₅Ga₀.₅N, eV": {"over_valence": 1.35, "under_conduction": 2.8}, "at the fixed atoms of charge +3": {"vertical_level_eV": 2.17, "relaxation_energy_eV": 1.24}, "at the fixed atoms of charge +2": {"vertical_level_eV": -0.2, "relaxation_energy_eV": 1.13}, "eV in a cell of twice the area": 0.88}}, {"charges": "+3/0", "eV": {"HSE06": 0.85, "HISS": 1.0, "TASK": 0.07, "r²SCAN": 0.11}, "against GaN": {"in the gap": ["HSE06", "HISS", "TASK", "r²SCAN"]}, "in_HSE06": {"both_charges_can_be_the_lowest": true, "mass_weighted_distortion_angstrom_root_u": 11.8, "note": "The two charges differ in their bonds, so the distortion and any relaxation energy include that rebonding, which may have a barrier.", "from the edges of GaN, eV": {"over_valence": 0.85, "under_conduction": 2.36}, "from the edges of Al₀.₅Ga₀.₅N, eV": {"over_valence": 1.28, "under_conduction": 2.87}, "eV in a cell of twice the area": 0.83}}, {"charges": "+2/+1", "eV": {"HSE06": 0.94, "HISS": 0.33, "TASK": -0.31, "r²SCAN": -0.05}, "against GaN": {"in the gap": ["HSE06", "HISS"], "under the valence edge": ["TASK", "r²SCAN"]}, "in_HSE06": {"both_charges_can_be_the_lowest": false, "mass_weighted_distortion_angstrom_root_u": 12.0, "note": "The two charges differ in their bonds, so the distortion and any relaxation energy include that rebonding, which may have a barrier.", "from the edges of GaN, eV": {"over_valence": 0.94, "under_conduction": 2.27}, "from the edges of Al₀.₅Ga₀.₅N, eV": {"over_valence": 1.37, "under_conduction": 2.78}, "at the fixed atoms of charge +2": {"vertical_level_eV": 2.0, "relaxation_energy_eV": 1.06}, "eV in a cell of twice the area": 0.9}}, {"charges": "+1/0", "eV": {"HSE06": 0.7, "HISS": 1.26, "TASK": 0.06, "r²SCAN": 0.05}, "against GaN": {"in the gap": ["HSE06", "HISS", "TASK", "r²SCAN"]}, "in_HSE06": {"both_charges_can_be_the_lowest": false, "mass_weighted_distortion_angstrom_root_u": 1.8, "from the edges of GaN, eV": {"over_valence": 0.7, "under_conduction": 2.51}, "from the edges of Al₀.₅Ga₀.₅N, eV": {"over_valence": 1.12, "under_conduction": 3.03}, "at the fixed atoms of charge +1": {"vertical_level_eV": 1.07, "relaxation_energy_eV": 0.37}, "at the fixed atoms of charge 0": {"vertical_level_eV": 0.22, "relaxation_energy_eV": 0.48}, "eV in a cell of twice the area": 0.69}}, {"charges": "0/−1", "eV": {"HSE06": 1.38, "HISS": 1.81, "TASK": 0.87, "r²SCAN": 0.93}, "against GaN": {"in the gap": ["HSE06", "HISS", "TASK", "r²SCAN"]}, "in_HSE06": {"both_charges_can_be_the_lowest": true, "mass_weighted_distortion_angstrom_root_u": 1.7, "from the edges of GaN, eV": {"over_valence": 1.38, "under_conduction": 1.83}, "from the edges of Al₀.₅Ga₀.₅N, eV": {"over_valence": 1.81, "under_conduction": 2.34}, "at the fixed atoms of charge 0": {"vertical_level_eV": 1.84, "relaxation_energy_eV": 0.45}, "at the fixed atoms of charge −1": {"vertical_level_eV": 0.9, "relaxation_energy_eV": 0.49}, "eV in a cell of twice the area": 1.41}}, {"charges": "−1/−2", "eV": {"HSE06": 1.81, "HISS": 2.27, "TASK": 1.31, "r²SCAN": 1.33}, "against GaN": {"in the gap": ["HSE06", "HISS", "TASK", "r²SCAN"]}, "in_HSE06": {"both_charges_can_be_the_lowest": true, "mass_weighted_distortion_angstrom_root_u": 1.8, "from the edges of GaN, eV": {"over_valence": 1.81, "under_conduction": 1.4}, "from the edges of Al₀.₅Ga₀.₅N, eV": {"over_valence": 2.23, "under_conduction": 1.91}, "at the fixed atoms of charge −1": {"vertical_level_eV": 2.42, "relaxation_energy_eV": 0.61}, "at the fixed atoms of charge −2": {"vertical_level_eV": 1.28, "relaxation_energy_eV": 0.53}, "eV in a cell of twice the area": 1.83}}, {"charges": "−2/−3", "eV": {"HSE06": 2.21, "HISS": 2.7, "TASK": 1.73, "r²SCAN": 1.74}, "against GaN": {"in the gap": ["HSE06", "HISS", "TASK", "r²SCAN"]}, "in_HSE06": {"both_charges_can_be_the_lowest": true, "mass_weighted_distortion_angstrom_root_u": 1.9, "from the edges of GaN, eV": {"over_valence": 2.21, "under_conduction": 1.0}, "from the edges of Al₀.₅Ga₀.₅N, eV": {"over_valence": 2.64, "under_conduction": 1.51}, "at the fixed atoms of charge −2": {"vertical_level_eV": 2.91, "relaxation_energy_eV": 0.7}, "at the fixed atoms of charge −3": {"vertical_level_eV": 1.68, "relaxation_energy_eV": 0.53}, "eV in a cell of twice the area": 2.22}}], "U = E(q+1) + E(q−1) − 2E(q), in eV, by q": {"+3": {"HSE06": 0.75, "HISS": 0.85, "TASK": 0.85, "r²SCAN": 0.77}, "+2": {"HSE06": 0.02, "HISS": -1.06, "TASK": -0.76, "r²SCAN": -0.41}, "+1": {"HSE06": -0.24, "HISS": 0.93, "TASK": 0.38, "r²SCAN": 0.1}, "0": {"HSE06": 0.69, "HISS": 0.55, "TASK": 0.81, "r²SCAN": 0.88}, "−1": {"HSE06": 0.43, "HISS": 0.46, "TASK": 0.44, "r²SCAN": 0.4}, "−2": {"HSE06": 0.4, "HISS": 0.42, "TASK": 0.43, "r²SCAN": 0.41}}, "charge_states": [{"charge": "+4", "formation_energy_eV": {"HSE06": 5.1, "HISS": 4.41, "r²SCAN": 7.51}, "in_HSE06": {"net_spin_moment_mu_B": 1, "atoms": [{"atom": "N105", "bonds_angstrom": {"N98": 1.429, "N103": 1.431, "N142": 1.435}, "bond_angles_degrees": [118.0, 118.1, 118.2], "iao_charge": 0.26, "iao_charge_in_the_clean_stack": -0.85}, {"atom": "N98", "bonds_angstrom": {"N105": 1.429, "Ga117": 2.068, "Ga113": 2.151, "Ga89": 2.175}, "bond_angles_degrees": [96.8, 101.1, 101.8, 107.8, 122.6, 123.2], "iao_charge": -0.53, "iao_charge_in_the_clean_stack": -0.85}, {"atom": "N103", "bonds_angstrom": {"N105": 1.431, "Ga123": 2.08, "Ga115": 2.133, "Ga87": 2.181}, "bond_angles_degrees": [96.8, 101.3, 102.2, 108.2, 121.9, 122.9], "iao_charge": -0.53, "iao_charge_in_the_clean_stack": -0.85}, {"atom": "N142", "bonds_angstrom": {"N105": 1.435, "Ga151": 2.075, "Ga153": 2.086, "Ga146": 2.196}, "bond_angles_degrees": [99.1, 99.3, 102.8, 113.3, 113.5, 125.6], "iao_charge": -0.53, "iao_charge_in_the_clean_stack": -0.85}, {"atom": "Ga82", "bonds_angstrom": {"N70": 1.862, "N74": 1.862, "N78": 1.864}, "bond_angles_degrees": [119.1, 119.1, 121.2], "iao_charge": 0.9, "iao_charge_in_the_clean_stack": 0.85}, {"atom": "Ga89", "bonds_angstrom": {"N78": 1.9, "N69": 1.917, "N65": 1.925, "N98": 2.175}, "bond_angles_degrees": [102.6, 108.8, 109.5, 110.3, 111.9, 113.6], "iao_charge": 0.87, "iao_charge_in_the_clean_stack": 0.85}, {"atom": "Ga118", "bonds_angstrom": {"N106": 1.856, "N111": 1.857, "N134": 1.866}, "bond_angles_degrees": [115.7, 119.0, 120.6], "iao_charge": 0.91, "iao_charge_in_the_clean_stack": 0.85}, {"atom": "Ga122", "bonds_angstrom": {"N102": 1.856, "N109": 1.857, "N138": 1.867}, "bond_angles_degrees": [116.2, 119.1, 119.5], "iao_charge": 0.9, "iao_charge_in_the_clean_stack": 0.85}], "distances_across_the_defect_angstrom": {"N105–N98": 1.43, "N105–N103": 1.43, "N105–N142": 1.44, "N98–N103": 2.45, "N98–N142": 2.46, "N103–N142": 2.46}, "new_bonds_angstrom": {"Ga89–N98": 2.18, "N98–N105": 1.43, "N98–Ga113": 2.15, "N98–Ga117": 2.07, "N103–N105": 1.43, "N105–N142": 1.44}, "broken_bonds_angstrom": {"Ga82–N98": 4.04, "Ga89–N105": 3.19, "N98–Ga118": 4.98, "N98–Ga122": 3.93, "N105–Ga113": 3.16, "N105–Ga117": 2.85}, "largest_move_of_a_host_atom_angstrom": {"within 5 Å": 2.95, "beyond": 0.12}, "hirshfeld_spins": {"N105": 0.41, "N98": 0.11, "N103": 0.11, "N142": 0.1}, "hyperfine_couplings_MHz": [{"atom": "N105", "isotope": "N-14", "isotropic": 62.3, "principal_values": [32.5, 32.6, 121.7]}, {"atom": "Ga117", "isotope": "Ga-69", "isotropic": 69.2, "principal_values": [55.7, 56.8, 95.0]}, {"atom": "Ga123", "isotope": "Ga-69", "isotropic": 65.9, "principal_values": [52.8, 53.9, 91.0]}, {"atom": "N98", "isotope": "N-14", "isotropic": 6.5, "principal_values": [-0.3, 0.4, 19.3]}], "localised_orbitals": [{"eV": -0.85, "spin": "up", "filling": 1.0, "share_on_the_near_atoms": 0.51, "largest_shares": {"N105": 0.16, "N98": 0.09, "N103": 0.09, "N142": 0.09}}, {"eV": 1.08, "spin": "down", "filling": 0.0, "share_on_the_near_atoms": 0.81, "largest_shares": {"N105": 0.32, "N98": 0.09, "N103": 0.09, "N142": 0.09}}, {"eV": 1.68, "spin": "up", "filling": 0.0, "share_on_the_near_atoms": 0.57, "largest_shares": {"Ga122": 0.2, "Ga118": 0.19, "Ga82": 0.09, "N102": 0.04}}, {"eV": 1.77, "spin": "down", "filling": 0.0, "share_on_the_near_atoms": 0.58, "largest_shares": {"Ga122": 0.17, "Ga118": 0.17, "Ga82": 0.08, "N105": 0.08}}], "included_correction_for_periodic_images_eV": 1.41, "near_atoms_angstrom": {"N105": [-0.37, 0.22, 0.16], "N98": [-1.34, -0.64, -0.45], "N103": [-0.12, 1.49, -0.45], "N142": [-0.14, 0.09, 1.57], "Ga146": [1.59, -0.91, 2.49], "Ga115": [1.58, 2.67, 0.05], "Ga113": [-1.52, -2.72, 0.06], "Ga89": [-1.53, -0.88, -2.6], "Ga87": [-0.01, 1.78, -2.61], "Ga151": [-0.05, 1.91, 2.56], "Ga153": [-1.67, -0.91, 2.57], "Ga117": [-3.22, 0.08, 0.04], "Ga123": [-1.69, 2.77, 0.04], "N78": [0.03, -0.01, -3.26], "Ga122": [1.62, -3.16, 0.11], "Ga118": [3.55, 0.18, 0.1], "Ga82": [1.64, -0.94, -3.16], "N134": [3.17, 0.02, 1.92], "N138": [1.58, -2.75, 1.93], "N111": [3.17, 1.83, -0.66], "N109": [0.01, -3.68, -0.65], "N65": [-1.56, -2.71, -3.17], "N69": [-3.13, 0.0, -3.18], "N74": [1.62, -2.8, -3.24], "N70": [3.24, 0.01, -3.24], "N106": [4.81, -0.94, -0.66], "N102": [3.21, -3.71, -0.66]}}, "change of HSE06's formation energy in a cell of twice the area, eV": 0.11, "higher_forms_without_the_electronic_search": {"HSE06": [{"eV_higher": 0.1, "net_spin_moment_mu_B": 1, "new_bonds_angstrom": {"N98–N105": 1.38, "N98–N142": 1.27}, "broken_bonds_angstrom": {"Ga82–N98": 3.82, "N98–Ga118": 3.82, "N98–Ga122": 3.08, "N142–Ga151": 2.85}}], "r²SCAN": [{"eV_higher": 0.03, "net_spin_moment_mu_B": 1, "new_bonds_angstrom": {"N98–N105": 1.39, "N105–N142": 1.28}, "broken_bonds_angstrom": {"Ga89–N105": 3.77, "N105–Ga113": 3.07, "N105–Ga117": 3.78, "N142–Ga151": 2.78}}]}}, {"charge": "+3", "formation_energy_eV": {"HSE06": 5.27, "HISS": 4.96, "r²SCAN": 7.09}, "in_HSE06": {"net_spin_moment_mu_B": 0, "atoms": [{"atom": "N105", "bonds_angstrom": {"N98": 1.525, "Ga117": 2.016, "Ga113": 2.087, "Ga89": 2.099}, "bond_angles_degrees": [97.7, 102.5, 103.1, 116.6, 117.0, 117.2], "iao_charge": -0.55, "iao_charge_in_the_clean_stack": -0.85}, {"atom": "N98", "bonds_angstrom": {"N105": 1.525, "N103": 1.529, "N142": 1.552}, "bond_angles_degrees": [110.9, 111.0, 111.0], "iao_charge": 0.03, "iao_charge_in_the_clean_stack": -0.85}, {"atom": "N103", "bonds_angstrom": {"N98": 1.529, "Ga123": 2.025, "Ga115": 2.074, "Ga87": 2.104}, "bond_angles_degrees": [97.6, 102.6, 103.4, 116.4, 117.0, 117.0], "iao_charge": -0.55, "iao_charge_in_the_clean_stack": -0.85}, {"atom": "N142", "bonds_angstrom": {"N98": 1.552, "Ga151": 2.035, "Ga153": 2.042, "Ga146": 2.068}, "bond_angles_degrees": [101.4, 101.5, 103.0, 115.8, 116.3, 116.5], "iao_charge": -0.55, "iao_charge_in_the_clean_stack": -0.85}, {"atom": "Ga82", "bonds_angstrom": {"N78": 1.86, "N74": 1.864, "N70": 1.865}, "bond_angles_degrees": [118.9, 119.0, 120.3], "iao_charge": 0.9, "iao_charge_in_the_clean_stack": 0.85}, {"atom": "Ga118", "bonds_angstrom": {"N111": 1.859, "N106": 1.864, "N134": 1.867}, "bond_angles_degrees": [115.9, 118.4, 119.8], "iao_charge": 0.9, "iao_charge_in_the_clean_stack": 0.85}, {"atom": "Ga122", "bonds_angstrom": {"N109": 1.858, "N102": 1.864, "N138": 1.867}, "bond_angles_degrees": [116.5, 118.4, 118.7], "iao_charge": 0.89, "iao_charge_in_the_clean_stack": 0.85}], "distances_across_the_defect_angstrom": {"N105–N98": 1.53, "N98–N103": 1.53, "N98–N142": 1.55, "N105–N103": 2.52, "N105–N142": 2.54, "N103–N142": 2.54}, "new_bonds_angstrom": {"N98–N103": 1.53, "N98–N105": 1.53, "N98–N142": 1.55}, "broken_bonds_angstrom": {"Ga82–N98": 3.76, "N98–Ga118": 3.66, "N98–Ga122": 3.65}, "largest_move_of_a_host_atom_angstrom": {"within 5 Å": 2.11, "beyond": 0.11}, "localised_orbitals": [{"eV": -0.65, "spin": "both", "filling": 1.0, "share_on_the_near_atoms": 0.43, "largest_shares": {"N98": 0.16, "N103": 0.07, "N105": 0.07, "N142": 0.06}}, {"eV": 2.03, "spin": "both", "filling": 0.0, "share_on_the_near_atoms": 0.58, "largest_shares": {"Ga122": 0.19, "Ga118": 0.18, "Ga82": 0.1, "N98": 0.06}}], "included_correction_for_periodic_images_eV": 0.79, "near_atoms_angstrom": {"N98": [-0.14, 0.08, 0.06], "N105": [-1.36, -0.67, -0.47], "N103": [-0.11, 1.52, -0.47], "N142": [-0.1, 0.06, 1.61], "Ga146": [1.53, -0.88, 2.46], "Ga115": [1.56, 2.65, 0.03], "Ga113": [-1.52, -2.69, 0.04], "Ga89": [-1.52, -0.88, -2.55], "Ga87": [0.0, 1.77, -2.55], "Ga151": [-0.05, 1.87, 2.54], "Ga117": [-3.16, 0.07, 0.04], "Ga153": [-1.65, -0.89, 2.55], "Ga123": [-1.66, 2.72, 0.04], "N78": [0.03, -0.01, -3.25], "Ga122": [1.61, -3.13, 0.11], "Ga118": [3.52, 0.17, 0.1], "Ga82": [1.63, -0.94, -3.09], "N134": [3.17, 0.01, 1.92], "N138": [1.58, -2.75, 1.93], "N111": [3.17, 1.83, -0.66], "N109": [0.01, -3.69, -0.65], "N74": [1.62, -2.8, -3.23], "N70": [3.24, 0.0, -3.23], "N102": [3.21, -3.71, -0.65], "N106": [4.81, -0.94, -0.66]}}, "change of HSE06's formation energy in a cell of twice the area, eV": 0.08, "higher_forms_without_the_electronic_search": {"r²SCAN": [{"eV_higher": 0.05, "net_spin_moment_mu_B": 0, "new_bonds_angstrom": {"N98–N105": 1.55, "N103–N105": 1.56, "N105–N142": 1.59}, "broken_bonds_angstrom": {"Ga89–N105": 3.69, "N105–Ga113": 3.62, "N105–Ga117": 3.62}}, {"eV_higher": 0.34, "net_spin_moment_mu_B": 0, "new_bonds_angstrom": {"N105–N142": 1.21}, "broken_bonds_angstrom": {"Ga89–N105": 3.88, "N105–Ga113": 3.39, "N105–Ga117": 3.39}}, {"eV_higher": 2.25, "net_spin_moment_mu_B": 0}]}}, {"charge": "+2", "formation_energy_eV": {"HSE06": 6.2, "HISS": 6.36, "r²SCAN": 7.45}, "in_HSE06": {"net_spin_moment_mu_B": 1, "atoms": [{"atom": "N105", "bonds_angstrom": {"N98": 1.43, "Ga117": 2.055, "Ga113": 2.151, "Ga89": 2.159}, "bond_angles_degrees": [96.0, 102.3, 103.3, 107.7, 122.2, 122.4], "iao_charge": -0.54, "iao_charge_in_the_clean_stack": -0.85}, {"atom": "N98", "bonds_angstrom": {"N142": 1.428, "N105": 1.43, "N103": 1.43}, "bond_angles_degrees": [118.1, 118.2, 118.5], "iao_charge": 0.27, "iao_charge_in_the_clean_stack": -0.85}, {"atom": "N103", "bonds_angstrom": {"N98": 1.43, "Ga123": 2.059, "Ga115": 2.145, "Ga87": 2.163}, "bond_angles_degrees": [95.9, 102.4, 102.8, 108.5, 122.0, 122.3], "iao_charge": -0.54, "iao_charge_in_the_clean_stack": -0.85}, {"atom": "N142", "bonds_angstrom": {"N98": 1.428, "Ga151": 2.052, "Ga153": 2.062, "Ga146": 2.248}, "bond_angles_degrees": [98.9, 99.2, 104.3, 113.0, 113.3, 125.2], "iao_charge": -0.53, "iao_charge_in_the_clean_stack": -0.85}, {"atom": "Ga82", "bonds_angstrom": {"N74": 1.925, "N70": 1.925, "N78": 1.943}, "bond_angles_degrees": [108.1, 108.3, 111.7], "iao_charge": 0.7, "iao_charge_in_the_clean_stack": 0.85}, {"atom": "Ga118", "bonds_angstrom": {"N106": 1.941, "N111": 1.954, "N134": 1.968}, "bond_angles_degrees": [103.1, 108.7, 109.5], "iao_charge": 0.65, "iao_charge_in_the_clean_stack": 0.85}, {"atom": "Ga122", "bonds_angstrom": {"N102": 1.939, "N109": 1.954, "N138": 1.971}, "bond_angles_degrees": [103.2, 108.4, 108.9], "iao_charge": 0.64, "iao_charge_in_the_clean_stack": 0.85}], "distances_across_the_defect_angstrom": {"N98–N142": 1.43, "N105–N98": 1.43, "N98–N103": 1.43, "N105–N142": 2.45, "N103–N142": 2.45, "N105–N103": 2.46}, "new_bonds_angstrom": {"N98–N103": 1.43, "N98–N105": 1.43, "N98–N142": 1.43}, "broken_bonds_angstrom": {"Ga82–N98": 3.65, "N98–Ga118": 3.59, "N98–Ga122": 3.6}, "largest_move_of_a_host_atom_angstrom": {"within 5 Å": 2.45, "beyond": 0.06}, "hirshfeld_spins": {"N98": 0.42, "N142": 0.1, "N105": 0.1, "N103": 0.1}, "hyperfine_couplings_MHz": [{"atom": "N98", "isotope": "N-14", "isotropic": 67.0, "principal_values": [36.1, 36.1, 128.9]}, {"atom": "Ga123", "isotope": "Ga-69", "isotropic": 83.6, "principal_values": [70.9, 72.0, 107.8]}, {"atom": "Ga117", "isotope": "Ga-69", "isotropic": 77.1, "principal_values": [64.6, 65.7, 101.0]}, {"atom": "N142", "isotope": "N-14", "isotropic": 5.9, "principal_values": [-0.2, 0.3, 17.6]}], "localised_orbitals": [{"eV": -0.47, "spin": "up", "filling": 1.0, "share_on_the_near_atoms": 0.51, "largest_shares": {"Ga122": 0.09, "Ga118": 0.09, "N98": 0.07, "Ga82": 0.06}}, {"eV": -0.33, "spin": "down", "filling": 1.0, "share_on_the_near_atoms": 0.47, "largest_shares": {"Ga122": 0.15, "Ga118": 0.14, "Ga82": 0.11, "N102": 0.05}}, {"eV": -0.06, "spin": "up", "filling": 1.0, "share_on_the_near_atoms": 0.58, "largest_shares": {"N98": 0.15, "N142": 0.07, "N103": 0.07, "N105": 0.07}}, {"eV": 1.84, "spin": "down", "filling": 0.0, "share_on_the_near_atoms": 0.81, "largest_shares": {"N98": 0.36, "N142": 0.09, "N103": 0.09, "N105": 0.09}}], "included_correction_for_periodic_images_eV": 0.37, "near_atoms_angstrom": {"N98": [-0.41, 0.24, 0.17], "N105": [-1.37, -0.62, -0.44], "N103": [-0.15, 1.51, -0.44], "N142": [-0.17, 0.1, 1.57], "Ga113": [-1.49, -2.72, 0.04], "Ga146": [1.6, -0.92, 2.49], "Ga115": [1.6, 2.67, 0.04], "Ga89": [-1.51, -0.88, -2.58], "Ga87": [0.0, 1.75, -2.58], "Ga118": [3.16, -0.12, -0.09], "Ga122": [1.68, -2.68, -0.08], "Ga151": [-0.05, 1.91, 2.54], "N78": [0.1, -0.05, -3.18], "Ga153": [-1.67, -0.9, 2.56], "Ga82": [1.69, -0.98, -2.56], "Ga117": [-3.24, 0.09, 0.04], "Ga123": [-1.69, 2.79, 0.04], "N111": [3.14, 1.76, -0.65], "N134": [3.15, 0.0, 1.88], "N138": [1.58, -2.73, 1.88], "N109": [0.06, -3.62, -0.64], "N74": [1.64, -2.78, -3.22], "N70": [3.23, -0.02, -3.22], "N106": [4.81, -0.95, -0.66], "N102": [3.22, -3.72, -0.65]}}, "change of HSE06's formation energy in a cell of twice the area, eV": 0.04, "higher_forms_without_the_electronic_search": {"HSE06": [{"eV_higher": 0.1, "net_spin_moment_mu_B": 1, "new_bonds_angstrom": {"N98–N105": 1.43, "N98–N142": 1.44}, "broken_bonds_angstrom": {"Ga82–N98": 3.79, "N98–Ga118": 3.71, "N98–Ga122": 2.97}}], "r²SCAN": [{"eV_higher": 0.06, "net_spin_moment_mu_B": 1, "new_bonds_angstrom": {"N98–N105": 1.45, "N98–N142": 1.45}, "broken_bonds_angstrom": {"Ga82–N98": 3.74, "N98–Ga118": 3.67, "N98–Ga122": 2.97}}, {"eV_higher": 0.35, "net_spin_moment_mu_B": 1, "new_bonds_angstrom": {"N105–N142": 1.21}, "broken_bonds_angstrom": {"Ga89–N105": 3.72, "N105–Ga113": 3.21, "N105–Ga117": 3.21}}]}}, {"charge": "+1", "formation_energy_eV": {"HSE06": 7.14, "HISS": 6.69, "r²SCAN": 7.39}, "in_HSE06": {"net_spin_moment_mu_B": 0, "atoms": [{"atom": "N105", "bonds_angstrom": {"Ga113": 1.932, "Ga117": 1.933, "Ga89": 1.952}, "bond_angles_degrees": [115.0, 115.0, 116.4], "iao_charge": -0.58, "iao_charge_in_the_clean_stack": -0.85}, {"atom": "N98", "bonds_angstrom": {"Ga118": 1.934, "Ga122": 1.934, "Ga82": 1.953}, "bond_angles_degrees": [114.9, 115.1, 116.4], "iao_charge": -0.58, "iao_charge_in_the_clean_stack": -0.85}, {"atom": "N103", "bonds_angstrom": {"Ga115": 1.934, "Ga123": 1.935, "Ga87": 1.954}, "bond_angles_degrees": [115.0, 115.0, 116.6], "iao_charge": -0.58, "iao_charge_in_the_clean_stack": -0.85}, {"atom": "N142", "bonds_angstrom": {"Ga151": 1.938, "Ga146": 1.939, "Ga153": 1.939}, "bond_angles_degrees": [116.0, 116.2, 116.3], "iao_charge": -0.58, "iao_charge_in_the_clean_stack": -0.85}], "distances_across_the_defect_angstrom": {"N105–N98": 3.59, "N105–N142": 3.6, "N98–N103": 3.6, "N105–N103": 3.6, "N103–N142": 3.6, "N98–N142": 3.6}, "largest_move_of_a_host_atom_angstrom": {"within 5 Å": 0.26, "beyond": 0.03}, "hirshfeld_spins": {"N103": 0.76, "N105": 0.76, "N98": -0.76, "N142": -0.75}, "localised_orbitals": [{"eV": 1.26, "spin": "up", "filling": 0.0, "share_on_the_near_atoms": 0.8, "largest_shares": {"N142": 0.42, "N98": 0.26}}, {"eV": 1.32, "spin": "down", "filling": 0.0, "share_on_the_near_atoms": 0.82, "largest_shares": {"N103": 0.35, "N105": 0.34}}, {"eV": 1.75, "spin": "up", "filling": 0.0, "share_on_the_near_atoms": 0.82, "largest_shares": {"N98": 0.45, "N142": 0.28}}], "included_correction_for_periodic_images_eV": 0.1, "near_atoms_angstrom": {"N105": [-1.8, -1.04, -0.72], "N103": [0.0, 2.08, -0.72], "N98": [1.8, -1.04, -0.72], "N142": [0.0, 0.0, 2.22], "Ga146": [1.65, -0.95, 2.6], "N78": [0.0, 0.0, -3.22], "Ga117": [-3.22, 0.03, 0.02], "Ga151": [0.0, 1.9, 2.61], "Ga123": [-1.64, 2.78, 0.02], "Ga113": [-1.58, -2.81, 0.02], "Ga118": [3.23, 0.03, 0.02], "Ga122": [1.59, -2.81, 0.02], "Ga89": [-1.59, -0.92, -2.66], "Ga115": [1.65, 2.78, 0.02], "Ga87": [0.0, 1.84, -2.66], "Ga82": [1.6, -0.92, -2.66], "Ga153": [-1.65, -0.95, 2.62]}}, "change of HSE06's formation energy in a cell of twice the area, eV": 0.0, "higher_forms_without_the_electronic_search": {"HSE06": [{"eV_higher": 0.06, "net_spin_moment_mu_B": 4}], "r²SCAN": [{"eV_higher": 0.08, "net_spin_moment_mu_B": 4}, {"eV_higher": 0.51, "net_spin_moment_mu_B": 0, "new_bonds_angstrom": {"N98–N105": 1.55, "N103–N105": 1.55, "N105–N142": 1.59}, "broken_bonds_angstrom": {"Ga89–N105": 3.36, "N105–Ga113": 3.34, "N105–Ga117": 3.32}}, {"eV_higher": 0.69, "net_spin_moment_mu_B": 0, "new_bonds_angstrom": {"N105–N142": 1.21}, "broken_bonds_angstrom": {"Ga89–N105": 3.57, "N105–Ga113": 3.13, "N105–Ga117": 3.12, "N142–Ga153": 2.36}}, {"eV_higher": 0.89, "net_spin_moment_mu_B": 2, "new_bonds_angstrom": {"N98–N105": 1.43, "N103–N105": 1.43}, "broken_bonds_angstrom": {"Ga89–N105": 3.43, "N105–Ga113": 3.59, "N105–Ga117": 3.57}}, {"eV_higher": 1.3, "net_spin_moment_mu_B": 0}, {"eV_higher": 1.55, "net_spin_moment_mu_B": 0, "new_bonds_angstrom": {"N103–N105": 1.56, "N105–N142": 1.53}, "broken_bonds_angstrom": {"Ga89–N105": 3.56, "N105–Ga113": 3.46}}, {"eV_higher": 2.31, "net_spin_moment_mu_B": 0, "new_bonds_angstrom": {"N97–N105": 1.68}, "broken_bonds_angstrom": {"N97–Ga125": 2.99}}]}}, {"charge": "0", "formation_energy_eV": {"HSE06": 7.83, "HISS": 7.96, "r²SCAN": 7.44}, "in_HSE06": {"net_spin_moment_mu_B": 3, "atoms": [{"atom": "N105", "bonds_angstrom": {"Ga117": 1.923, "Ga113": 1.924, "Ga89": 1.937}, "bond_angles_degrees": [115.2, 115.2, 116.0], "iao_charge": -0.6, "iao_charge_in_the_clean_stack": -0.85}, {"atom": "N98", "bonds_angstrom": {"Ga118": 1.925, "Ga122": 1.925, "Ga82": 1.939}, "bond_angles_degrees": [115.1, 115.3, 116.0], "iao_charge": -0.6, "iao_charge_in_the_clean_stack": -0.85}, {"atom": "N103", "bonds_angstrom": {"Ga123": 1.925, "Ga115": 1.925, "Ga87": 1.939}, "bond_angles_degrees": [115.1, 115.3, 116.1], "iao_charge": -0.6, "iao_charge_in_the_clean_stack": -0.85}, {"atom": "N142", "bonds_angstrom": {"Ga146": 1.887, "Ga151": 1.887, "Ga153": 1.887}, "bond_angles_degrees": [112.6, 112.8, 112.8], "iao_charge": -0.83, "iao_charge_in_the_clean_stack": -0.85}], "distances_across_the_defect_angstrom": {"N105–N142": 3.44, "N98–N142": 3.45, "N103–N142": 3.45, "N105–N98": 3.58, "N105–N103": 3.58, "N98–N103": 3.58}, "largest_move_of_a_host_atom_angstrom": {"within 5 Å": 0.24, "beyond": 0.03}, "hirshfeld_spins": {"N103": 0.72, "N98": 0.72, "N105": 0.72, "N142": 0.24}, "hyperfine_couplings_MHz": [{"atom": "N105", "isotope": "N-14", "isotropic": 12.3, "principal_values": [-0.1, -0.1, 37.2]}, {"atom": "N103", "isotope": "N-14", "isotropic": 12.2, "principal_values": [-0.2, -0.2, 37.1]}, {"atom": "N98", "isotope": "N-14", "isotropic": 12.3, "principal_values": [-0.2, -0.1, 37.1]}, {"atom": "N142", "isotope": "N-14", "isotropic": 10.4, "principal_values": [6.1, 6.1, 19.0]}], "localised_orbitals": [{"eV": 0.33, "spin": "down", "filling": 1.0, "share_on_the_near_atoms": 0.74, "largest_shares": {"N142": 0.46}}, {"eV": 1.65, "spin": "down", "filling": 0.0, "share_on_the_near_atoms": 0.83, "largest_shares": {"N142": 0.2, "N98": 0.18, "N105": 0.17, "N103": 0.17}}, {"eV": 2.07, "spin": "down", "filling": 0.0, "share_on_the_near_atoms": 0.83, "largest_shares": {"N103": 0.3, "N105": 0.25, "N98": 0.18}}, {"eV": 2.15, "spin": "down", "filling": 0.0, "share_on_the_near_atoms": 0.83, "largest_shares": {"N98": 0.3, "N105": 0.24, "N103": 0.19}}], "included_correction_for_periodic_images_eV": 0.0, "near_atoms_angstrom": {"N142": [0.0, 0.0, 2.05], "N105": [-1.79, -1.03, -0.71], "N98": [1.79, -1.03, -0.71], "N103": [0.0, 2.07, -0.71], "Ga146": [1.57, -0.91, 2.57], "Ga151": [0.0, 1.81, 2.57], "Ga153": [-1.57, -0.91, 2.58], "Ga117": [-3.21, 0.03, 0.03], "Ga89": [-1.59, -0.92, -2.63], "Ga123": [-1.63, 2.76, 0.04], "Ga87": [0.0, 1.84, -2.63], "Ga113": [-1.58, -2.8, 0.03], "Ga82": [1.59, -0.92, -2.63], "Ga115": [1.63, 2.77, 0.03], "Ga118": [3.21, 0.03, 0.03], "Ga122": [1.58, -2.8, 0.04], "N78": [0.0, 0.0, -3.23]}}, "change of HSE06's formation energy in a cell of twice the area, eV": 0.0, "higher_forms_without_the_electronic_search": {"HSE06": [{"eV_higher": 0.12, "net_spin_moment_mu_B": 1}], "r²SCAN": [{"eV_higher": 0.16, "net_spin_moment_mu_B": 1}]}}, {"charge": "−1", "formation_energy_eV": {"HSE06": 9.22, "HISS": 9.77, "r²SCAN": 8.37}, "in_HSE06": {"net_spin_moment_mu_B": 2, "atoms": [{"atom": "N105", "bonds_angstrom": {"Ga89": 1.86, "Ga117": 1.862, "Ga113": 1.862}, "bond_angles_degrees": [112.5, 112.7, 112.8], "iao_charge": -0.9, "iao_charge_in_the_clean_stack": -0.85}, {"atom": "N98", "bonds_angstrom": {"Ga118": 1.922, "Ga122": 1.924, "Ga82": 1.934}, "bond_angles_degrees": [115.5, 116.2, 116.4], "iao_charge": -0.58, "iao_charge_in_the_clean_stack": -0.85}, {"atom": "N103", "bonds_angstrom": {"Ga115": 1.923, "Ga123": 1.924, "Ga87": 1.935}, "bond_angles_degrees": [115.6, 116.3, 116.3], "iao_charge": -0.58, "iao_charge_in_the_clean_stack": -0.85}, {"atom": "N142", "bonds_angstrom": {"Ga146": 1.855, "Ga151": 1.855, "Ga153": 1.865}, "bond_angles_degrees": [113.8, 113.9, 114.5], "iao_charge": -0.91, "iao_charge_in_the_clean_stack": -0.85}], "distances_across_the_defect_angstrom": {"N105–N142": 3.42, "N105–N98": 3.49, "N105–N103": 3.49, "N98–N142": 3.51, "N103–N142": 3.51, "N98–N103": 3.61}, "largest_move_of_a_host_atom_angstrom": {"within 5 Å": 0.26, "beyond": 0.05}, "hirshfeld_spins": {"N103": 0.74, "N98": 0.74}, "hyperfine_couplings_MHz": [{"atom": "N103", "isotope": "N-14", "isotropic": 18.8, "principal_values": [-0.6, -0.5, 57.4]}, {"atom": "N98", "isotope": "N-14", "isotropic": 18.7, "principal_values": [-0.6, -0.4, 57.2]}, {"atom": "N105", "isotope": "N-14", "isotropic": 4.5, "principal_values": [2.5, 2.8, 8.1]}, {"atom": "N142", "isotope": "N-14", "isotropic": 3.1, "principal_values": [1.7, 2.0, 5.5]}], "localised_orbitals": [{"eV": 0.45, "spin": "down", "filling": 1.0, "share_on_the_near_atoms": 0.71, "largest_shares": {"N142": 0.31, "N105": 0.23}}, {"eV": 0.46, "spin": "up", "filling": 1.0, "share_on_the_near_atoms": 0.69, "largest_shares": {"N142": 0.31, "N105": 0.26}}, {"eV": 0.84, "spin": "up", "filling": 1.0, "share_on_the_near_atoms": 0.75, "largest_shares": {"N105": 0.35, "N142": 0.31}}, {"eV": 1.07, "spin": "down", "filling": 1.0, "share_on_the_near_atoms": 0.78, "largest_shares": {"N105": 0.37, "N142": 0.3}}, {"eV": 2.23, "spin": "down", "filling": 0.0, "share_on_the_near_atoms": 0.83, "largest_shares": {"N98": 0.32, "N103": 0.32, "N105": 0.06}}, {"eV": 2.54, "spin": "down", "filling": 0.0, "share_on_the_near_atoms": 0.83, "largest_shares": {"N103": 0.36, "N98": 0.36}}], "included_correction_for_periodic_images_eV": 0.08, "near_atoms_angstrom": {"N105": [-1.68, -0.98, -0.69], "N142": [0.02, 0.01, 2.12], "N98": [1.8, -1.04, -0.72], "N103": [0.0, 2.08, -0.72], "Ga153": [-1.55, -0.9, 2.56], "Ga117": [-3.13, -0.02, -0.01], "Ga113": [-1.59, -2.71, -0.01], "Ga89": [-1.6, -0.93, -2.54], "Ga146": [1.56, -0.9, 2.58], "Ga151": [0.0, 1.8, 2.58], "Ga123": [-1.64, 2.75, 0.04], "Ga122": [1.56, -2.8, 0.03], "Ga87": [-0.01, 1.82, -2.64], "Ga82": [1.58, -0.92, -2.63], "Ga118": [3.21, 0.03, 0.04], "Ga115": [1.63, 2.77, 0.04], "N78": [-0.01, -0.01, -3.24]}}, "change of HSE06's formation energy in a cell of twice the area, eV": 0.03, "higher_forms_without_the_electronic_search": {"r²SCAN": [{"eV_higher": 0.63, "net_spin_moment_mu_B": 0}, {"eV_higher": 2.17, "net_spin_moment_mu_B": 0, "new_bonds_angstrom": {"N97–N105": 1.69}, "broken_bonds_angstrom": {"N97–Ga125": 2.96}}, {"eV_higher": 2.47, "net_spin_moment_mu_B": 0, "new_bonds_angstrom": {"N98–Ga146": 2.05, "N142–N162": 1.72}, "broken_bonds_angstrom": {"Ga146–N162": 2.73}}]}}, {"charge": "−2", "formation_energy_eV": {"HSE06": 11.03, "HISS": 12.04, "r²SCAN": 9.7}, "in_HSE06": {"net_spin_moment_mu_B": 1, "atoms": [{"atom": "N105", "bonds_angstrom": {"Ga113": 1.847, "Ga117": 1.851, "Ga89": 1.853}, "bond_angles_degrees": [112.9, 114.1, 114.3], "iao_charge": -0.91, "iao_charge_in_the_clean_stack": -0.85}, {"atom": "N98", "bonds_angstrom": {"Ga118": 1.919, "Ga122": 1.921, "Ga82": 1.931}, "bond_angles_degrees": [115.9, 115.9, 117.3], "iao_charge": -0.57, "iao_charge_in_the_clean_stack": -0.85}, {"atom": "N103", "bonds_angstrom": {"Ga115": 1.846, "Ga123": 1.854, "Ga87": 1.854}, "bond_angles_degrees": [112.7, 114.1, 114.1], "iao_charge": -0.91, "iao_charge_in_the_clean_stack": -0.85}, {"atom": "N142", "bonds_angstrom": {"Ga146": 1.84, "Ga153": 1.848, "Ga151": 1.848}, "bond_angles_degrees": [115.9, 116.0, 116.4], "iao_charge": -0.92, "iao_charge_in_the_clean_stack": -0.85}], "distances_across_the_defect_angstrom": {"N105–N103": 3.46, "N103–N142": 3.51, "N105–N142": 3.51, "N98–N103": 3.52, "N105–N98": 3.52, "N98–N142": 3.58}, "largest_move_of_a_host_atom_angstrom": {"within 5 Å": 0.26, "beyond": 0.08}, "hirshfeld_spins": {"N98": 0.74}, "hyperfine_couplings_MHz": [{"atom": "N98", "isotope": "N-14", "isotropic": 38.2, "principal_values": [-0.7, -0.6, 115.9]}, {"atom": "Ga118", "isotope": "Ga-69", "isotropic": -108.4, "principal_values": [-109.8, -109.5, -106.0]}, {"atom": "Ga122", "isotope": "Ga-69", "isotropic": -105.4, "principal_values": [-106.7, -106.6, -102.9]}, {"atom": "Ga82", "isotope": "Ga-69", "isotropic": -100.3, "principal_values": [-105.6, -101.9, -93.5]}], "localised_orbitals": [{"eV": 1.31, "spin": "up", "filling": 1.0, "share_on_the_near_atoms": 0.76, "largest_shares": {"N142": 0.4, "N103": 0.15, "N105": 0.13}}, {"eV": 1.37, "spin": "down", "filling": 1.0, "share_on_the_near_atoms": 0.77, "largest_shares": {"N142": 0.41, "N103": 0.15, "N105": 0.13}}, {"eV": 1.39, "spin": "up", "filling": 1.0, "share_on_the_near_atoms": 0.78, "largest_shares": {"N105": 0.34, "N103": 0.32}}, {"eV": 1.48, "spin": "down", "filling": 1.0, "share_on_the_near_atoms": 0.79, "largest_shares": {"N105": 0.35, "N103": 0.33}}, {"eV": 2.78, "spin": "down", "filling": 0.0, "share_on_the_near_atoms": 0.83, "largest_shares": {"N98": 0.68}}], "included_correction_for_periodic_images_eV": 0.36, "near_atoms_angstrom": {"N103": [0.02, 1.99, -0.68], "N105": [-1.72, -1.01, -0.68], "N142": [0.01, -0.01, 2.2], "N98": [1.81, -1.04, -0.72], "Ga123": [-1.55, 2.71, -0.01], "Ga117": [-3.12, -0.02, -0.01], "Ga87": [0.0, 1.84, -2.53], "Ga151": [0.01, 1.8, 2.56], "Ga89": [-1.59, -0.92, -2.53], "Ga153": [-1.56, -0.91, 2.57], "Ga115": [1.56, 2.75, 0.0], "Ga113": [-1.6, -2.72, 0.0], "Ga146": [1.57, -0.91, 2.59], "Ga82": [1.56, -0.91, -2.63], "Ga118": [3.2, 0.05, 0.03], "Ga122": [1.56, -2.79, 0.03], "N78": [-0.01, 0.0, -3.24]}}, "change of HSE06's formation energy in a cell of twice the area, eV": 0.05}, {"charge": "−3", "formation_energy_eV": {"HSE06": 13.24, "HISS": 14.74, "r²SCAN": 11.44}, "in_HSE06": {"net_spin_moment_mu_B": 0, "atoms": [{"atom": "N105", "bonds_angstrom": {"Ga117": 1.84, "Ga113": 1.841, "Ga89": 1.848}, "bond_angles_degrees": [113.8, 113.8, 115.8], "iao_charge": -0.91, "iao_charge_in_the_clean_stack": -0.85}, {"atom": "N98", "bonds_angstrom": {"Ga118": 1.84, "Ga122": 1.842, "Ga82": 1.85}, "bond_angles_degrees": [113.7, 113.8, 115.8], "iao_charge": -0.91, "iao_charge_in_the_clean_stack": -0.85}, {"atom": "N103", "bonds_angstrom": {"Ga123": 1.841, "Ga115": 1.842, "Ga87": 1.85}, "bond_angles_degrees": [113.8, 113.9, 115.5], "iao_charge": -0.91, "iao_charge_in_the_clean_stack": -0.85}, {"atom": "N142", "bonds_angstrom": {"Ga153": 1.838, "Ga146": 1.839, "Ga151": 1.839}, "bond_angles_degrees": [118.0, 118.3, 118.5], "iao_charge": -0.92, "iao_charge_in_the_clean_stack": -0.85}], "distances_across_the_defect_angstrom": {"N105–N98": 3.48, "N105–N103": 3.49, "N98–N103": 3.49, "N105–N142": 3.61, "N103–N142": 3.61, "N98–N142": 3.61}, "largest_move_of_a_host_atom_angstrom": {"within 5 Å": 0.36, "beyond": 0.14}, "localised_orbitals": [{"eV": 0.98, "spin": "both", "filling": 1.0, "share_on_the_near_atoms": 0.71, "largest_shares": {"N142": 0.2, "N98": 0.15, "N105": 0.14, "N103": 0.13}}, {"eV": 1.61, "spin": "both", "filling": 1.0, "share_on_the_near_atoms": 0.76, "largest_shares": {"N142": 0.44, "N98": 0.09, "N105": 0.08}}, {"eV": 1.8, "spin": "both", "filling": 1.0, "share_on_the_near_atoms": 0.8, "largest_shares": {"N103": 0.31, "N105": 0.23, "N98": 0.14}}, {"eV": 1.88, "spin": "both", "filling": 1.0, "share_on_the_near_atoms": 0.78, "largest_shares": {"N98": 0.29, "N105": 0.22, "N103": 0.16}}], "included_correction_for_periodic_images_eV": 0.82, "near_atoms_angstrom": {"N105": [-1.74, -1.01, -0.68], "N103": [0.0, 2.01, -0.68], "N98": [1.74, -1.01, -0.68], "N142": [0.0, 0.0, 2.32], "Ga89": [-1.57, -0.91, -2.52], "Ga87": [0.0, 1.82, -2.52], "Ga82": [1.58, -0.91, -2.52], "Ga117": [-3.13, -0.01, -0.01], "Ga118": [3.14, -0.01, -0.01], "Ga146": [1.58, -0.91, 2.56], "Ga151": [0.0, 1.82, 2.56], "Ga123": [-1.56, 2.73, -0.01], "Ga115": [1.56, 2.73, -0.01], "Ga113": [-1.58, -2.72, -0.01], "Ga122": [1.58, -2.72, -0.01], "Ga153": [-1.58, -0.91, 2.57], "N78": [0.0, 0.0, -3.24]}}, "change of HSE06's formation energy in a cell of twice the area, eV": 0.06}], "to_add_to_HSE06's_formation_energies_eV": {"with Ga from GaN that is in equilibrium with the element N": -1.12}, "agreement_of_the_functionals": {"formation_energies_of_one_sign": "8 of 8"}, "run_times": ["r²SCAN relaxation in our DFT code (320 atoms): 85 s on 16 vCPUs (AMD EPYC).", "search of the defect's forms with the learned potential PET-MAD, 2 runs (319 atoms): 363 to 503 s each on 16 vCPUs (AMD EPYC).", "r²SCAN single point with a search for lower states in our DFT code (320 atoms): 108 s on 32 vCPUs (AMD EPYC).", "r²SCAN rough single points on the proposed forms in our DFT code, 4 runs (319 atoms): 183 to 359 s each on 16 vCPUs (AMD EPYC, Intel Xeon).", "r²SCAN relaxation in our DFT code, 55 runs (319 atoms): 11 to 59 s each on one H100.", "relaxations with a learned potential, and not DFT, 16 runs (319 atoms): 8 to 17 s each on one shared H100.", "r²SCAN single point with a search for lower states in our DFT code, 8 runs (319 atoms): 14 to 42 s each on one H100.", "HSE06 relaxation in our DFT code (320 atoms): 271 s on 32 vCPUs (AMD EPYC).", "HSE06 single point with a search for lower states in our DFT code (320 atoms): 49 s on one H200.", "HSE06 relaxation in our DFT code, 21 runs (319 to 639 atoms): 19 to 135 s each on one H100.", "HSE06 single point with a search for lower states in our DFT code, 20 runs (319 atoms): 50 to 375 s each on one H100.", "HISS single point with a search for lower states in our DFT code, 8 runs (319 atoms): 64 to 142 s each on one H100.", "HISS single point with a search for lower states in our DFT code (320 atoms): 75 s on one H200.", "TASK single point with a search for lower states in our DFT code, 8 runs (319 atoms): 15 to 46 s each on one H100.", "TASK single point with a search for lower states in our DFT code (320 atoms): 121 s on 32 vCPUs (AMD EPYC).", "HSE06 relaxation in our DFT code (640 atoms): 41 s on one H200."]}